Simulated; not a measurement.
{"formula": "Li4PdSbO6", "space_group": "C2", "property": "altermagnetism and spin splitting", "method": {"name": "r²SCAN", "program": "dft", "known_error": "Its classing of a given order agreed with a second analysis for all 137 antiferromagnets in our tests, so it is as sure as the calculated order and structure."}, "notes": ["These values belong to the calculated collinear order, which may well not be the real one, and another order would have others.", "In the calculated order, spins are parallel out to 5.12 Å, and opposed in all of the Pd–Pd pairs at 5.18 Å and in half at 5.26 Å. The real crystal's pattern can be another.", "The values leave out spin–orbit coupling.", "The remaining notes are on the crystal's structure and ground state.", "r²SCAN can choose the wrong magnetic order, or give one to a crystal that really has none."], "caution": "The crystal's structure or ground state is in some doubt; see the notes after the results.", "structure": {"cell": {"a": 5.177, "b": 9.153, "c": 5.118, "beta": 108.44}, "sites": [["Li", "2a", 0, 0, 0], ["Li", "2a", 0, 0.3165, 0], ["Li", "2a", 0, 0.6631, 0], ["Li", "2b", 0, 0.1613, 0.5], ["Pd", "2b", 0, 0.8301, 0.5], ["Sb", "2b", 0, 0.4984, 0.5], ["O", "4c", 0.2311, 0.4927, 0.2589], ["O", "4c", 0.2353, 0.6498, 0.7403], ["O", "4c", 0.2448, 0.3394, 0.7259]], "relaxed_in": "r²SCAN", "starting_structure": "a calculated one from the Open Quantum Materials Database"}, "values": {"is_altermagnet": false, "largest_spin_moment_within_a_sphere_μB": 0.55}, "ground_state": {"method": "r²SCAN", "program": "dft", "energy_above_hull_meV_per_atom": 51, "magnetic_order": "antiferromagnetic"}, "notes_on_the_results": {"notes": ["It isn't an altermagnet, since a translation takes one spin's atoms to the other's, which makes the two spins' bands the same at every k-point. None of the orders that were searched is one.", "The remaining notes are on the crystal's structure and ground state.", "Without a U, the gap in r²SCAN of a compound with moments on an open d shell can be several times too narrow."]}}